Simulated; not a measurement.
{"title": "SiH₂Cl₂(g) + NH₂* → NH(SiH₂Cl)* + HCl(g), at a surface In atom on otherwise H-covered InN(0001)", "sort": "exchange with a surface group", "process": "epitaxy on InN from the vapour, or its doping, pretreatment or contamination", "equation": "SiH₂Cl₂(g) + NH₂* → NH(SiH₂Cl)* + HCl(g)", "surface": "H-covered InN(0001): the face that ends in In. Three top atoms in four bear H, except at the reacting site. The site is two neighbouring top atoms (In and In), of which the first bears NH₂ and the second H. The step takes place at the first of those two atoms. In the equation, * marks a group on the surface.", "molecules": ["dichlorosilane"], "series": [{"series": "exchange with a surface group, as the reaction changes (crystal: InN; face: (0001); cover of the other sites: H; other atom's group: H; at a surface In atom, with one top atom in four uncovered)", "what_changes": "the reaction", "here": "SiH₂Cl₂(g) + NH₂* → NH(SiH₂Cl)* + HCl(g)"}, {"series": "exchange with a surface group, as the crystal changes (reaction: SiH₂Cl₂(g) + NH₂* → NH(SiH₂Cl)* + HCl(g); face: (0001); cover of the other sites: H; other atom's group: H)", "what_changes": "the crystal", "here": "InN, at a surface In atom, with one top atom in four uncovered"}], "method": {"slab": "The slab has 8 atomic layers, and was built at the bulk's r²SCAN+rVV10 lattice constants. Its lowest two layers are held, as is the underside's ending of H on three dangling bonds in four and BF₃ on the fourth. The top's reconstruction and cover were chosen, and weren't tested against others. For this record DFT relaxed all but the 45 held atoms of the slab's 128 (In₄₈B₃N₄₉H₁₉F₉), in a periodic cell of 12.25 by 12.25 Å at 120° (1.30 nm²) that is 30 Å high.", "dft": "Plane-wave PAW DFT in our DFT code, with a cutoff of 570 eV (around which the plane waves fade out), a 2×2 mesh of k-points shifted from Γ by 0.5 and 0.5 of a step, Gaussian smearing of 0.02 eV and a dipole correction. Each gas is one molecule in a box, at the same cutoff. Structures were converged on r²SCAN+rVV10's own forces, to 0.03 eV/Å unless a doubt says otherwise, by our optimiser, in which a learned potential only chooses the next point. Each energy is then a single point with a search for lower electronic states, magnetic ones included. The values in HSE06-D3(BJ), rev-vdW-DF2, RPBE and ωB97M-V are such single points on r²SCAN+rVV10's structures, and not those methods' own minima or saddles. RPBE has no dispersion term, so can put a state that dispersion binds, as it does a large adsorbed molecule, far too high.", "search": "Paths were searched with the potential PET-MAD (PET-MAD-S 1.6, learned from r²SCAN without spin), with D3(BJ) added. From 4 choices of reacting atoms it relaxed 395 poses with the bonds half made, tried to climb from 53 of them to saddles, and drove the bonds from 30 other starts, and found 14 paths, repeats included. The choices were of these sorts: the two bonds swap partners; the molecule's Si atom gives one of its own H atoms to the leaving group, and takes the surface's. 6 of the lowest paths were then tried in DFT. The record gives one that runs downhill from the gas if there is one, and otherwise the lowest, preferring those without side reactions. Each saddle has a negative curvature in DFT, and was followed down on both sides. A lower path, or another reaction altogether, may exist. Any barrier between the gas and the path's start wasn't searched for in DFT.", "zero_point_terms": "They are harmonic, from the vibrations of 10 atoms at and around the reacting bonds, with all the others held. Each is for r²SCAN+rVV10's own states, and needn't suit a method whose value is between others.", "warnings": "The optimiser's points go through the program's interface for dynamics, which can warn of a trajectory's energy whenever the search jumps to an unrelated structure. A real change of electronic state at a given structure shows against its single point, and is then listed as a doubt."}, "known_errors": ["This sort of step hasn't been checked against measurements. Where 17 of our saddles' energies from the gas were set against experiments, mostly for small molecules on silicon and metals, r²SCAN+rVV10 was off by 0.38 eV on average (70% of their mean size), and too low in 16. On the same structures the error was 0.30 eV (55%) in rev-vdW-DF2, 0.28 eV (51%) in RPBE.", "In 94 random steps of this kind, a second search with two to four times the tries found a path more than 0.1 eV lower, or one with no barrier, in 6, where barriers averaged 1.0 eV. Six slower ones hadn't ended, and neither search can find a mechanism that wasn't among its routes.", "On our structures, mostly of non-metals, VASP's single points repeated 133 of r²SCAN+rVV10's barriers to 0.008 eV on average (1% of their mean size), and 159 reaction energies to 0.012 eV (1%). A finer k-mesh moved such values by under 0.01 eV on average (under 1%), and by 0.17 eV at most.", "Energies are electronic ones, extrapolated to no smearing, with no zero-point, thermal or entropy terms and no spin–orbit coupling. They hold for this slab and coverage, and the slab's size wasn't varied for this case."], "doubts": ["Some of these results are doubtful; see the notes after them."], "reacting_bonds": {"site_and_mechanism": "the two bonds swap partners", "bonds_to_form": ["Si129–N126", "Cl130–H127"], "bonds_to_break": ["Si129–Cl130", "N126–H127"]}, "outcome": "Two saddles were found on the path. The path's largest rise is from intermediate 1 to the products apart.", "values": [{"quantity": "barrier", "definition": "The energy of saddle 2 less that of intermediate 1. It's the path's largest rise from a minimum to a later saddle.", "eV": {"r²SCAN+rVV10": 2.03, "HSE06-D3(BJ)": 2.05, "rev-vdW-DF2": 1.86, "RPBE": 1.62, "ωB97M-V": 2.09}, "agreement": "The slab's 4 methods with dispersion span 0.23 eV, or 11% of r²SCAN+rVV10's value.", "zero_point_term_to_add_eV": {"r²SCAN+rVV10": -0.16}}, {"quantity": "saddle's energy from the gas", "definition": "The energy of saddle 2 less that of the reactants apart. It's negative where the saddle lies below the gas's level.", "eV": {"r²SCAN+rVV10": -0.1, "HSE06-D3(BJ)": -0.29, "rev-vdW-DF2": -0.01, "RPBE": 0.65, "ωB97M-V": -0.2}, "agreement": "The slab's 4 methods with dispersion agree on the sign, and span 0.28 eV. RPBE, without dispersion, has the opposite sign to r²SCAN+rVV10.", "zero_point_term_to_add_eV": {"r²SCAN+rVV10": -0.11}}, {"quantity": "reverse barrier, out of an earlier well", "definition": "The energy of saddle 1 less that of intermediate 1. It's the largest such rise on the way back from the path's end. Intermediate 1 comes before the step's own change is complete, and from the path's end back to it the largest rise is only 0.05 eV in r²SCAN+rVV10.", "eV": {"r²SCAN+rVV10": 2.0, "HSE06-D3(BJ)": 2.05, "rev-vdW-DF2": 1.82, "RPBE": 1.48, "ωB97M-V": 2.07}, "agreement": "The slab's 4 methods with dispersion span 0.25 eV, or 12% of r²SCAN+rVV10's value.", "zero_point_term_to_add_eV": {"r²SCAN+rVV10": -0.05}}, {"quantity": "largest rise", "definition": "Each method's own largest rise from one state to a later one, between the reactants and the products, among the states that it calculated. In r²SCAN+rVV10 it's from intermediate 1 to the products apart.", "eV": {"r²SCAN+rVV10": 2.16, "HSE06-D3(BJ)": 2.19, "rev-vdW-DF2": 1.96, "RPBE": 1.62, "ωB97M-V": 2.17}, "agreement": "The slab's 4 methods with dispersion span 0.23 eV, or 11% of r²SCAN+rVV10's value.", "zero_point_term_to_add_eV": {"r²SCAN+rVV10": -0.18}}, {"quantity": "adsorption energy", "definition": "The energy of the adsorbed complex less that of the reactants apart. It's negative where the gas binds, before it reacts. Only places near the reacting sites were searched.", "eV": {"r²SCAN+rVV10": -0.68, "HSE06-D3(BJ)": -0.81, "rev-vdW-DF2": -0.55, "RPBE": 0.17, "ωB97M-V": -0.77}, "agreement": "The slab's 4 methods with dispersion agree on the sign, and span 0.26 eV, or 38% of r²SCAN+rVV10's value. RPBE, without dispersion, has the opposite sign to r²SCAN+rVV10.", "zero_point_term_to_add_eV": {"r²SCAN+rVV10": 0.01}}, {"quantity": "reaction energy", "definition": "The energy of the products apart less that of the reactants apart. It's negative where the step releases energy. The surface after was relaxed from this path's end, and may not be in its lowest form.", "eV": {"r²SCAN+rVV10": 0.03, "HSE06-D3(BJ)": -0.15, "rev-vdW-DF2": 0.08, "RPBE": 0.53, "ωB97M-V": -0.12}, "agreement": "The slab's 4 methods with dispersion disagree on the sign, and span 0.23 eV.", "zero_point_term_to_add_eV": {"r²SCAN+rVV10": -0.14}}, {"quantity": "reaction energy before anything leaves", "definition": "The energy of the path's end less that of the reactants apart.", "eV": {"r²SCAN+rVV10": -0.15, "HSE06-D3(BJ)": -0.33, "rev-vdW-DF2": -0.08, "RPBE": 0.6, "ωB97M-V": -0.17}, "agreement": "The slab's 4 methods with dispersion agree on the sign, and span 0.25 eV, or 167% of r²SCAN+rVV10's value. RPBE, without dispersion, has the opposite sign to r²SCAN+rVV10.", "zero_point_term_to_add_eV": {"r²SCAN+rVV10": -0.11}}, {"quantity": "desorption energy of what leaves", "definition": "The energy of the products apart less that of the path's end. It includes the surface's relaxation afterwards, and no barrier to it was searched for.", "eV": {"r²SCAN+rVV10": 0.17, "HSE06-D3(BJ)": 0.18, "rev-vdW-DF2": 0.16, "RPBE": -0.07, "ωB97M-V": 0.05}, "agreement": "The slab's 4 methods with dispersion agree on the sign, and span 0.13 eV, or 76% of r²SCAN+rVV10's value. RPBE, without dispersion, has the opposite sign to r²SCAN+rVV10.", "zero_point_term_to_add_eV": {"r²SCAN+rVV10": -0.03}}], "rate_constants": {"about": "log₁₀ of rates in s⁻¹ over one saddle at one site, by harmonic transition-state theory. Each takes its method's energies, and r²SCAN+rVV10's quantum vibrations of the atoms that the zero-point terms cover, with those under 50 cm⁻¹ raised to that. The spread is that of the methods with dispersion. It isn't the whole error, since tunnelling, other paths, anharmonic motion and the other atoms' entropy are left out. None is given where a barrier is too low for the theory, or from a molecule that the method binds by under 3kT. They haven't been checked against measurements, and aren't rates of growth or etching.", "tables": [{"of": "From the gas over saddle 2. It's for a free site and an ideal gas at 1 Torr, and holds while adsorbed molecules mostly desorb again. None is given where they would mostly fill the site. The products lie above this saddle, so the whole step can be far slower.", "rates": [{"celsius": 550, "log10_per_second": {"r²SCAN+rVV10": null, "HSE06-D3(BJ)": null, "rev-vdW-DF2": 2.8, "RPBE": -1.3, "ωB97M-V": null}}, {"celsius": 700, "log10_per_second": {"r²SCAN+rVV10": 3.3, "HSE06-D3(BJ)": null, "rev-vdW-DF2": 2.8, "RPBE": -0.6, "ωB97M-V": null}}]}, {"of": "From intermediate 1 over saddle 2. The products lie above this saddle, so the whole step can be far slower.", "rates": [{"celsius": 400, "log10_per_second": {"r²SCAN+rVV10": -0.6, "HSE06-D3(BJ)": -0.7, "rev-vdW-DF2": 0.7, "RPBE": 2.5, "ωB97M-V": -1.0}, "spread_in_decades": 1.7}, {"celsius": 550, "log10_per_second": {"r²SCAN+rVV10": 2.1, "HSE06-D3(BJ)": 2.0, "rev-vdW-DF2": 3.1, "RPBE": 4.6, "ωB97M-V": 1.7}, "spread_in_decades": 1.4}, {"celsius": 700, "log10_per_second": {"r²SCAN+rVV10": 3.9, "HSE06-D3(BJ)": 3.8, "rev-vdW-DF2": 4.8, "RPBE": 6.1, "ωB97M-V": 3.6}, "spread_in_decades": 1.2}]}, {"of": "Backwards from intermediate 1 over saddle 1.", "rates": [{"celsius": 400, "log10_per_second": {"r²SCAN+rVV10": -1.6, "HSE06-D3(BJ)": -2.0, "rev-vdW-DF2": -0.2, "RPBE": 2.3, "ωB97M-V": -2.1}, "spread_in_decades": 1.9}, {"celsius": 550, "log10_per_second": {"r²SCAN+rVV10": 1.1, "HSE06-D3(BJ)": 0.8, "rev-vdW-DF2": 2.3, "RPBE": 4.3, "ωB97M-V": 0.7}, "spread_in_decades": 1.6}, {"celsius": 700, "log10_per_second": {"r²SCAN+rVV10": 3.0, "HSE06-D3(BJ)": 2.8, "rev-vdW-DF2": 4.0, "RPBE": 5.7, "ωB97M-V": 2.7}, "spread_in_decades": 1.3}]}]}, "notes": ["Where two minima follow each other on the path, the saddle between them wasn't located. They can differ in conformation or in bonding."], "states": {"about": "All of these are r²SCAN+rVV10's, unless a key names another method. An atom's number is its place in the cell, and a bonded neighbour is any atom within about 1.3 times the sum of the covalent radii, which at a saddle can be a mere contact. Energies count from the surface before the step, with any arriving gas far away. An imaginary wavenumber is from DFT's curvature along a direction that the optimiser's model gave, so its size is a lower limit. Stiff vibrations are the harmonic ones above 1300 cm⁻¹, of the atoms around the reacting bonds alone. A slab's gap and edges are those of the whole thin slab at its k-points, surface states and underside included, so they aren't the material's own. Those points omit Γ, so they can overstate even the slab's gap, and serve only to compare states. Where a molecule has no bound empty level, its LUMO is a state of its box. The dipole is the whole cell's, and is positive where its positive end is on top.", "in_order": [{"state": "the surface before the step", "is": "a minimum", "lengths_Å": {"N126–H127": 1.02}, "stiff_vibrations_per_cm": [1536, 3425, 3518], "bonded_neighbours_Å": {"N126": "H128 1.02, H127 1.02, In6 2.28, In1 2.28", "H127": "N126 1.02"}, "bader_charges_e": {"N126": -1.27, "H127": 0.38}, "gap_eV": {"r²SCAN+rVV10": 1.36, "HSE06-D3(BJ)": 1.98}, "band_edges_from_the_vacuum_eV": {"r²SCAN+rVV10": {"highest_filled": -6.23, "lowest_empty": -4.87}, "HSE06-D3(BJ)": {"highest_filled": -6.67, "lowest_empty": -4.68}}, "dipole_e_Å": 1.06}, {"state": "the arriving gas", "is": "a molecule of SiH₂Cl₂", "lengths_Å": {"Si129–Cl130": 2.04}, "stiff_vibrations_per_cm": [2268, 2280], "bonded_neighbours_Å": {"Si129": "H133 1.47, H132 1.47, Cl130 2.04, Cl131 2.04", "Cl130": "Si129 2.04"}, "bader_charges_e": {"Si129": 2.91, "Cl130": -0.78}, "homo_lumo_gap_eV": {"r²SCAN+rVV10": 7.38, "HSE06-D3(BJ)": 8.03}}, {"state": "the adsorbed complex", "is": "a minimum off the path, the lowest that was found with the gas whole, which may lie at another site", "energy_eV": -0.68, "lengths_Å": {"Si129–Cl130": 2.03, "Cl131–In10": 2.84, "H132–In6": 2.64}, "stiff_vibrations_per_cm": [1532, 2242, 2312, 3416, 3515], "bonded_neighbours_Å": {"In6": "N16 2.14, N17 2.15, N20 2.19, N126 2.30", "In10": "N24 2.12, N22 2.12, N20 2.13, Cl131 2.84", "Si129": "H133 1.47, H132 1.48, Cl130 2.03, Cl131 2.08", "Cl130": "Si129 2.03", "Cl131": "Si129 2.08, In10 2.84", "H132": "Si129 1.48"}, "bader_charges_e": {"In6": 1.56, "In10": 1.5, "Si129": 2.89, "Cl130": -0.77, "Cl131": -0.76, "H132": -0.69, "sum over the atoms from the gas": 0.01}, "gap_eV": {"r²SCAN+rVV10": 1.37, "HSE06-D3(BJ)": 1.99}, "dipole_e_Å": 1.34, "other_bonds_since_the_reactants": "In10–Cl131 formed"}, {"state": "the path's start", "is": "a minimum", "energy_eV": -0.13, "lengths_Å": {"Si129–N126": 3.03, "Cl130–H127": 3.88, "Si129–Cl130": 2.11, "N126–H127": 1.02}, "other_bonds_since_the_reactants": "In1–Cl130 formed, and In1–N126 parted"}, {"state": "saddle 1", "is": "a saddle", "energy_eV": -0.13, "lengths_Å": {"Si129–N126": 2.85, "Cl130–H127": 3.76, "Si129–Cl130": 2.12, "N126–H127": 1.02}, "angles_deg": {"Cl130–Si129–N126": 85, "H127–N126–Si129": 100, "Si129–Cl130–H127": 58, "N126–H127–Cl130": 61}, "imaginary_wavenumber_per_cm": 30, "stiff_vibrations_per_cm": [1545, 2248, 2328, 3444, 3531], "bonded_neighbours_Å": {"N126": "H127 1.02, H128 1.02, In6 2.10", "H127": "N126 1.02", "Si129": "H133 1.46, H132 1.48, Cl131 2.03, Cl130 2.12", "Cl130": "Si129 2.12, In1 2.72"}, "bader_charges_e": {"N126": -1.24, "H127": 0.36, "Si129": 2.88, "Cl130": -0.76}, "gap_eV": {"r²SCAN+rVV10": 1.37, "HSE06-D3(BJ)": 2.0}, "dipole_e_Å": 1.03, "other_bonds_since_the_reactants": "In1–Cl130 formed, and In1–N126 parted"}, {"state": "intermediate 1", "is": "a minimum", "energy_eV": -2.13, "lengths_Å": {"Si129–N126": 1.76, "Cl130–H127": 2.27, "Si129–Cl130": 4.52, "N126–H127": 1.04}, "stiff_vibrations_per_cm": [1548, 2277, 2319, 3168, 3381], "bonded_neighbours_Å": {"N126": "H128 1.02, H127 1.04, Si129 1.76, In6 2.34", "H127": "N126 1.04", "Si129": "H133 1.47, H132 1.47, N126 1.76, Cl131 2.09", "Cl130": "In1 2.43"}, "bader_charges_e": {"N126": -1.61, "H127": 0.46, "Si129": 2.94, "Cl130": -0.67}, "gap_eV": {"r²SCAN+rVV10": 1.39, "HSE06-D3(BJ)": 2.01}, "dipole_e_Å": 1.21, "other_bonds_since_the_reactants": "In1–Cl130 and In10–Cl131 formed, and In1–N126 parted"}, {"state": "intermediate 2", "is": "a minimum", "energy_eV": -1.92, "lengths_Å": {"Si129–N126": 1.77, "Cl130–H127": 2.38, "Si129–Cl130": 4.73, "N126–H127": 1.03}, "other_bonds_since_the_reactants": "In1–Cl130 formed, and In1–N126 parted"}, {"state": "saddle 2", "is": "a saddle", "energy_eV": -0.1, "lengths_Å": {"Si129–N126": 1.69, "Cl130–H127": 1.32, "Si129–Cl130": 4.18, "N126–H127": 2.67}, "angles_deg": {"Cl130–Si129–N126": 64, "H127–N126–Si129": 80, "Si129–Cl130–H127": 13, "N126–H127–Cl130": 139}, "imaginary_wavenumber_per_cm": 171, "stiff_vibrations_per_cm": [2222, 2290, 2511, 3486], "bonded_neighbours_Å": {"N126": "H128 1.02, Si129 1.69, In6 2.10", "H127": "Cl130 1.32", "Si129": "H132 1.47, H133 1.48, N126 1.69, Cl131 2.10", "Cl130": "H127 1.32, In1 2.71"}, "bader_charges_e": {"N126": -1.77, "H127": 0.39, "Si129": 2.95, "Cl130": -0.36}, "gap_eV": {"r²SCAN+rVV10": 1.37, "HSE06-D3(BJ)": 2.0}, "dipole_e_Å": 0.79, "other_bonds_since_the_reactants": "In1–Cl130 formed, and In1–N126 parted"}, {"state": "the path's end", "is": "a minimum", "energy_eV": -0.15, "lengths_Å": {"Si129–N126": 1.67, "Cl130–H127": 1.37, "Si129–Cl130": 4.28, "N126–H127": 3.45}, "stiff_vibrations_per_cm": [1926, 2240, 2294, 3464], "bonded_neighbours_Å": {"N126": "H128 1.02, Si129 1.67, In6 2.11", "H127": "Cl130 1.37", "Si129": "H132 1.47, H133 1.48, N126 1.67, Cl131 2.15", "Cl130": "H127 1.37, In1 2.68"}, "bader_charges_e": {"N126": -1.78, "H127": 0.41, "Si129": 2.94, "Cl130": -0.43}, "gap_eV": {"r²SCAN+rVV10": 1.37, "HSE06-D3(BJ)": 2.0}, "dipole_e_Å": 0.94, "other_bonds_since_the_reactants": "In1–Cl130 formed, and In1–N126 parted"}, {"state": "the surface after the step", "is": "a minimum", "lengths_Å": {"Si129–N126": 1.67}, "stiff_vibrations_per_cm": [2251, 2295, 3488], "bonded_neighbours_Å": {"N126": "H128 1.02, Si129 1.67, In6 2.12", "Si129": "H132 1.47, H133 1.48, N126 1.67, Cl131 2.21"}, "bader_charges_e": {"N126": -1.78, "Si129": 2.92}, "gap_eV": {"r²SCAN+rVV10": 1.37, "HSE06-D3(BJ)": 2.0}, "band_edges_from_the_vacuum_eV": {"r²SCAN+rVV10": {"highest_filled": -6.3, "lowest_empty": -4.93}, "HSE06-D3(BJ)": {"highest_filled": -6.74, "lowest_empty": -4.74}}, "dipole_e_Å": 1.01, "other_bonds_since_the_reactants": "In1–Cl131 formed, and In1–N126 parted"}, {"state": "the leaving gas", "is": "a molecule of HCl", "lengths_Å": {"Cl130–H127": 1.28}, "stiff_vibrations_per_cm": [2970], "bonded_neighbours_Å": {"H127": "Cl130 1.28", "Cl130": "H127 1.28"}, "bader_charges_e": {"H127": 0.29, "Cl130": -0.29}, "homo_lumo_gap_eV": {"r²SCAN+rVV10": 7.77, "HSE06-D3(BJ)": 8.29}}]}, "structures": {"about": "Positions in Å of the reacting groups and the atoms that hold them, with the vacuum along +z. The slab is periodic in its plane, so two bonded atoms may be printed a cell apart. The minima and saddles are r²SCAN+rVV10's.", "the path's start": "In1 4.09 0.02 17.03; In6 4.06 3.53 17.31; N126 4.05 3.29 19.39; H127 3.17 3.62 19.78; H128 4.77 3.86 19.82; Si129 4.63 1.02 21.32; Cl130 3.89 -0.19 19.76; Cl131 3.10 2.02 22.21; H132 5.05 -0.02 22.27; H133 5.75 1.85 20.87", "saddle 1": "In1 4.09 0.02 17.03; In6 4.06 3.52 17.30; N126 4.03 3.30 19.39; H127 3.12 3.61 19.75; H128 4.70 3.93 19.83; Si129 4.60 1.24 21.27; Cl130 3.91 -0.07 19.75; Cl131 3.06 2.21 22.17; H132 5.00 0.20 22.24; H133 5.76 2.04 20.87", "saddle 2": "In1 4.08 0.00 17.05; In6 4.06 3.53 17.28; N126 3.78 3.48 19.36; H127 4.03 0.96 20.23; H128 2.78 3.57 19.54; Si129 4.70 3.75 20.75; Cl130 4.08 -0.27 19.75; Cl131 4.32 2.21 22.12; H132 6.14 3.66 20.44; H133 4.37 4.98 21.51", "the path's end": "In1 4.08 0.00 17.07; In6 4.06 3.56 17.27; N126 3.78 3.99 19.31; H127 3.99 0.74 20.45; H128 2.80 4.24 19.45; Si129 4.60 3.74 20.75; Cl130 4.20 -0.39 19.72; Cl131 3.81 2.05 21.80; H132 6.02 3.39 20.53; H133 4.42 4.79 21.77"}, "notes_on_the_results": {"doubts": ["As relaxed, the surface differs from the surface as it was built and described: it has gained 1 In–N bond.", "The path's start lies 0.55 eV above the adsorbed complex. No path up to it was converged, so a higher saddle may lie there. Or a much easier way may start from that complex.", "At saddle 2 none of the step's own bonds is clearly forming or breaking: each is either well beyond a bond's length or little changed by the unstable mode, in which H127 moves most. So it's either a very loose saddle or that of another motion on the way, such as a group's turning. Values that rest on it are this path's, and a better path may lie lower.", "The barrier counts from a well 1.45 eV below the whole adsorbed gas, in which a ligand has passed to the surface (In1–Cl130 formed). It isn't that of a direct exchange."]}, "run_times": ["relaxations with the learned potential PET-MAD and D3(BJ) (128 atoms): 89 s on 8 vCPUs (Intel Xeon).", "search for the step's paths with the learned potential PET-MAD and D3(BJ), 2 runs (133 atoms): 6,741 to 14,119 s each on 16 vCPUs (AMD EPYC).", "search for the lowest product with the learned potential PET-MAD and D3(BJ) (133 atoms): 457 s on 16 vCPUs (AMD EPYC).", "r²SCAN+rVV10 relaxation in our DFT code, with the learned potential PET-MAD choosing the steps, 7 runs (128 to 133 atoms): 77 to 1,020 s each on 16 vCPUs (AMD EPYC, Intel Xeon, Intel Xeon 6975P-C).", "r²SCAN+rVV10 single point in our DFT code, with a search for lower electronic states, 13 runs (128 to 133 atoms): 180 to 443 s each on 16 vCPUs (AMD EPYC, AMD EPYC 9755, Intel Xeon, Intel Xeon 6975P-C).", "r²SCAN+rVV10 relaxation of a molecule in our DFT code, with the learned potential PET-MAD choosing the steps, 3 runs (2 to 5 atoms): 11 to 145 s each on 8 vCPUs (AMD EPYC, Intel Xeon).", "r²SCAN+rVV10 single point of a molecule in our DFT code, with a search for lower electronic states, 3 runs (2 to 5 atoms): 15 to 145 s each on 8 vCPUs (AMD EPYC, Intel Xeon).", "rev-vdW-DF2 single point of a molecule in our DFT code, with a search for lower electronic states, 3 runs (2 to 5 atoms): 17 to 28 s each on 8 vCPUs (AMD EPYC, Intel Xeon).", "RPBE single point of a molecule in our DFT code, with a search for lower electronic states, 3 runs (2 to 5 atoms): 9 to 17 s each on 8 vCPUs (AMD EPYC, Intel Xeon).", "HSE06-D3(BJ) single point of a molecule in our DFT code, with a search for lower electronic states, 3 runs (2 to 5 atoms): 11 to 30 s each on 8 vCPUs (AMD EPYC, AMD EPYC 9755).", "ωB97M-V single point of a molecule in our DFT code, with a search for lower electronic states, 3 runs (2 to 5 atoms): 37 to 67 s each on 8 vCPUs (AMD EPYC, Intel Xeon).", "rev-vdW-DF2 single point in our DFT code, with a search for lower electronic states, 3 runs (128 to 131 atoms): 114 to 276 s each on 16 vCPUs (AMD EPYC, Intel Xeon).", "RPBE single point in our DFT code, with a search for lower electronic states, 3 runs (128 to 131 atoms): 93 to 199 s each on 16 vCPUs (AMD EPYC, AMD EPYC 9755).", "HSE06-D3(BJ) single point in our DFT code, with a search for lower electronic states, 2 runs (128 to 131 atoms): 32 to 34 s each on one H100.", "ωB97M-V single point in our DFT code, with a search for lower electronic states, 3 runs (128 to 131 atoms): 78 to 88 s each on one H100.", "r²SCAN+rVV10 force constants by finite differences in our DFT code, 9 runs (128 to 133 atoms): 587 to 4,086 s each on 16 vCPUs (AMD EPYC, AMD EPYC 9755, Intel Xeon).", "r²SCAN+rVV10 force constants by finite differences in our DFT code, 3 runs (2 to 5 atoms): 29 to 119 s each on 8 vCPUs (AMD EPYC, AMD EPYC 9755).", "r²SCAN+rVV10 search for saddles and their ends in our DFT code, with the learned potential PET-MAD choosing the steps (133 atoms): 3,742 s on 16 vCPUs (Intel Xeon).", "HSE06-D3(BJ) single point in our DFT code, with a search for lower electronic states (128 atoms): 29 s on one H200.", "rev-vdW-DF2 single points on 6 structures in our DFT code, with a search for lower electronic states (133 atoms): 1,904 s on 16 vCPUs (Intel Xeon).", "RPBE single points on 6 structures in our DFT code, with a search for lower electronic states (133 atoms): 1,035 s on 16 vCPUs (Intel Xeon).", "HSE06-D3(BJ) single points on 6 structures in our DFT code, with a search for lower electronic states (133 atoms): 189 s on one H100.", "ωB97M-V single points on 6 structures in our DFT code, with a search for lower electronic states (133 atoms): 543 s on one H100."]}